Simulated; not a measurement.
{"formula": "InPS4", "space_group": "I-4", "property": "the band gap in LAK, TASK, mTASK or HLE17, semilocal stand-ins for a hybrid", "method": {"name": "a meta-GGA made for gaps, starting from the crystal as relaxed in r²SCAN", "program": "VASP 6.6.1", "settings": {"functional": "mTASK"}, "run_in": "mTASK", "in_general": "Each meta-GGA is self-consistent on the ground state's structure and magnetic order, without spin–orbit coupling. In our tests against measured gaps, mean errors for s–p semiconductors and wide-gap insulators were: TASK +0.1 and −0.5 eV, mTASK +0.4 and +0.5, LAK −0.2 and −2.4, HLE17 −0.3 and −1.7, and r²SCAN −0.6 and −2.5. All were low for oxides with empty d shells, and TASK averaged −0.7 in oxides and fluorides. VASP gives the levels, and our own scripts find the band edges. Any check in GPAW calls Libxc through a wrapper of our own for LAK and HLE17, and makes some of its PAW files afresh."}, "values": {"band_gap_in_mTASK_in_eV": 3.9, "excess_of_the_least_direct_gap_over_the_band_gap_in_mTASK_in_eV": 0}, "structure": {"cell": {"a": 5.757, "c": 9.043}, "sites": [["In", "2a", 0, 0, 0], ["P", "2c", 0, 0.5, 0.25], ["S", "8g", 0.1953, 0.2688, 0.3693]], "relaxed_in": "r²SCAN", "starting_structure": "a measured one from the Crystallography Open Database"}, "notes_on_the_results": {"notes": ["Band gap in mTASK, by VASP, on the structure that r²SCAN gave: 3.90 eV, direct, at the zone-boundary point k = (0.5, 0.5, 0). Here k is in the reciprocal axes of the conventional cell.", "Band gap in r²SCAN itself, by our DFT code in the ground state: 2.87 eV, indirect, from the zone-boundary point k = (0.5, 0.5, 0) to Γ."]}, "run_times": {"this_calculation": ["VASP, mTASK ground state and band-edge search (6 atoms, 4×4×4 k-mesh): 3.0 min on 16 vCPUs (AMD EPYC)."]}}